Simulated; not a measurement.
{"material": "amorphous SiO₂/largely crystalline HfO₂ with an oxide layer of 50% B and 50% Ca, at 10.9×10¹⁴ cations/cm²", "family": "thinner and thicker dipole layers between amorphous silica and largely crystalline hafnia", "design": {"dopant": "B", "codopant": "Ca", "share": 50, "cations": 12}, "added_cations_1e14_per_cm2": {"B": 5.44, "Ca": 5.44}, "method": "Learned potentials made this structure. NEP89 quenched the two films, and PET-MAD relaxed them, and then, with every mass set to 25 u, melted the middle of the stack at 5000 K, held it at 3200 K for 4.5 ps, cooled it to 1400 K in 9 ps and then to 100 K, and relaxed it. r²SCAN at 500 eV (PAW, Γ point, dipole correction) then relaxed it for up to 12 steps, towards 0.12 eV/Å. Atoms tagged 0 stayed where the potentials put them, and those tagged 2 moved as one body. The undoped stacks' and crystalline oxides' values were calculated beforehand in the DFT code, with the same PAW files. A threshold shift is the vacuum step of a blank, which is the same stack with a layer of HfO₂, less this stack's. The blank's layer has as many cations as this one. What HSE06 adds to the blank is taken from a blank with eight. No cell was tested for whether bonds still join the silica to the hafnia.", "check_against_measurements": "At this dose the method failed its check. With La, Al and Y, mean shifts from the blank were 0.37 V off, where predicting no shift gives 0.29, though the three came out in the measured order. From the stack with no layer, which wasn't the check's zero, they were 0.20 V off. The measured values were interpolated or scaled from other doses, and the other elements and quantities are unchecked at this one. No measured shift was compared for B. No measured shift was compared for Ca.", "limits": "There is no silicon channel, gate metal or fixed charge, and the layer was put at the interface by hand. The potentials have no explicit long-range electrostatics. PET-MAD's energies favour large dipoles more than r²SCAN's do, so it probably exaggerates differences between layers. The slab's free faces can set its gap. The melt's height is fixed by an assumed volume for each oxide, which the added thickness mostly repeats.", "note": "This is one small glass. Its step scatters from glass to glass by 0.6 to 1.2 V, depending on the layer, so only the mean of many is a prediction. A state's shares are as the DFT code divides it among the atoms, and another division would give other shares.", "zero_of_the_shifts": "The blank only adds HfO₂ to HfO₂, which should shift nothing, yet its vacuum step lies 0.41 ± 0.05 V from that of the stack with no layer, for an unknown cause. So the zero of these shifts is unsure by about that much, and those from the blank were mostly more negative than the measured ones.", "threshold_shift_of_all_cells_V": {"mean": -0.853, "standard_error": 0.074, "cells": 128, "mean_from_the_stack_with_no_layer": -0.443}, "r2SCAN": {"vacuum_step_hafnia_less_silica_eV": -1.582, "slab_gap_eV": 4.142, "highest_filled_state_shares": {"O": 0.94, "Si": 0.04, "Hf": 0.0, "B": 0.0, "Ca": 0.02}, "lowest_empty_state_shares": {"O": 0.4, "Si": 0.0, "Hf": 0.6, "B": 0.0, "Ca": 0.0}, "threshold_shift_V": -0.292, "largest_force_left_eV_per_angstrom": 0.106, "dopants": {"B": {"effective_coordination_number": 2.97, "oxygen_bond_angstrom": 1.376, "share_of_its_oxygens_on_Si": 0.0, "share_of_its_oxygens_on_Hf": 0.82}, "Ca": {"effective_coordination_number": 5.21, "oxygen_bond_angstrom": 2.37, "share_of_its_oxygens_on_Si": 0.04, "share_of_its_oxygens_on_Hf": 0.83}}, "Si_O_Si_bridges": 47, "oxygens_on_one_Si": 2, "O_O_bonds": 0}, "structure_from_the_learned_potentials": {"cell_angstrom": [10.5, 10.5, 30.0], "elements": "O O O O Si O O Si O Si O Si O O O O O Si Si O O Si Si Si O Si O O O Si O O O Si Si O O O Si O Si O O Si O Si O O Si O O O O O Si O O O O O O Si O Si Si O O O Si O O Si O O Hf O O O O O Hf O Hf Hf O O O Hf Hf O Hf Hf O O Hf Hf O O O O O O O O O Hf O O Hf Hf O O O O O O O Hf O O O Hf Hf Hf O Hf Hf O O O Hf O O O Hf O O O Hf O Hf O Hf O O B O Ca O O O Ca B Ca B O O O Ca Ca O O Ca O O O B B B O O", "tags": "111010101100111010101010011111110101000001110000000000011001110011110001112212122212112122222111111122121221212212112121112111222212211221112122111111111111111111111111111", "positions_angstrom": [[3.238, 5.527, 11.798], [7.99, 8.374, 9.887], [7.945, 4.126, 11.661], [5.884, 2.443, 5.751], [0.766, 1.659, 11.859], [0.564, 1.267, 5.666], [7.251, 1.652, 12.415], [8.22, 1.629, 8.551], [8.385, 5.892, 9.71], [4.318, 4.748, 10.772], [4.979, 0.571, 7.517], [3.121, 4.092, 7.934], [6.973, 9.546, 11.858], [0.468, 9.15, 10.052], [0.489, 8.322, 16.68], [8.508, 2.124, 5.512], [9.498, 8.547, 12.114], [9.2, 8.319, 6.129], [1.593, 8.408, 9.196], [8.0, 7.351, 5.523], [5.657, 1.068, 9.991], [5.835, 0.018, 8.77], [7.988, 8.332, 11.508], [1.862, 1.843, 9.029], [3.276, 1.653, 5.883], [4.253, 8.124, 9.176], [8.407, 2.05, 10.072], [3.494, 4.773, 9.37], [4.592, 7.469, 17.156], [2.686, 6.967, 11.221], [1.965, 2.332, 12.632], [1.78, 6.909, 9.854], [7.012, 6.582, 7.8], [7.419, 5.505, 10.986], [3.934, 6.487, 6.421], [3.026, 9.175, 9.301], [9.583, 1.3, 7.748], [5.411, 6.386, 5.727], [4.66, 1.943, 6.701], [0.157, 7.94, 5.479], [6.974, 6.236, 6.198], [0.746, 0.035, 12.236], [3.201, 1.638, 9.928], [8.356, 2.542, 11.607], [1.915, 0.639, 7.937], [9.534, 1.0, 6.145], [1.792, 3.168, 8.066], [2.84, 7.321, 5.562], [8.152, 7.243, 8.76], [7.395, 0.229, 8.363], [2.162, 9.77, 5.676], [4.149, 7.168, 7.863], [7.429, 4.682, 5.88], [3.195, 5.057, 6.646], [1.643, 8.293, 6.059], [4.75, 0.817, 12.256], [4.169, 7.467, 10.663], [9.048, 9.944, 5.877], [7.467, 2.858, 7.793], [7.498, 6.833, 11.962], [4.578, 3.255, 11.388], [6.319, 0.33, 12.611], [4.41, 3.12, 7.79], [1.981, 0.748, 6.292], [4.465, 1.705, 10.896], [0.745, 1.808, 10.192], [5.595, 8.972, 9.034], [9.799, 2.287, 12.274], [7.337, 3.072, 6.185], [9.196, 7.953, 7.731], [1.437, 8.235, 7.656], [0.489, 9.054, 11.689], [0.329, 0.557, 20.503], [7.496, 8.6, 20.94], [2.241, 0.454, 24.093], [0.488, 6.852, 24.517], [7.409, 2.003, 16.539], [2.244, 9.7, 22.509], [6.603, 8.751, 16.587], [5.742, 9.708, 22.505], [9.24, 0.455, 24.091], [5.741, 7.181, 22.706], [9.152, 9.716, 20.388], [5.741, 0.458, 24.089], [7.46, 3.539, 20.804], [8.579, 10.175, 16.301], [5.741, 1.931, 22.699], [8.688, 8.204, 16.868], [7.492, 8.294, 22.989], [7.492, 4.412, 24.462], [5.741, 5.707, 24.094], [0.492, 3.04, 22.991], [3.992, 4.411, 24.465], [0.555, 3.264, 20.867], [1.791, 4.883, 16.953], [0.494, 2.038, 19.138], [9.52, 6.942, 15.519], [5.579, 3.472, 18.589], [10.498, 5.851, 17.827], [3.493, 4.231, 16.277], [0.491, 4.41, 24.462], [9.242, 7.176, 22.696], [9.625, 0.916, 18.04], [7.494, 6.854, 24.516], [4.143, 0.481, 20.212], [7.492, 3.044, 22.988], [2.241, 7.173, 22.703], [1.378, 6.336, 15.589], [3.99, 8.292, 22.993], [9.362, 4.617, 20.418], [7.491, 9.662, 24.464], [0.49, 9.66, 24.459], [7.49, 0.437, 19.997], [2.241, 1.923, 22.701], [2.019, 0.774, 18.612], [4.025, 8.521, 20.88], [3.989, 6.853, 24.521], [5.548, 4.364, 20.372], [9.242, 1.926, 22.701], [4.634, 0.166, 16.906], [1.952, 3.498, 18.668], [2.278, 4.618, 20.374], [3.99, 3.044, 22.991], [0.655, 7.318, 19.015], [3.966, 5.775, 20.601], [2.319, 10.083, 20.319], [2.241, 5.704, 24.094], [5.74, 4.459, 22.507], [3.99, 1.603, 24.517], [3.992, 9.662, 24.466], [5.814, 9.904, 20.447], [7.49, 1.605, 24.514], [9.239, 9.704, 22.506], [2.37, 8.599, 18.882], [4.05, 7.297, 19.268], [9.242, 4.453, 22.505], [0.491, 1.601, 24.52], [0.57, 5.833, 20.457], [6.33, 0.321, 15.964], [0.472, 8.517, 20.792], [9.241, 5.706, 24.088], [0.568, 3.356, 16.202], [0.492, 8.29, 22.988], [2.243, 4.452, 22.51], [9.431, 3.45, 18.805], [5.579, 8.374, 17.422], [6.223, 10.317, 14.119], [3.46, 2.666, 14.197], [2.205, 1.604, 15.85], [5.537, 2.268, 15.234], [5.939, 6.1, 19.164], [9.057, 4.712, 16.497], [0.358, 7.173, 15.885], [5.399, 5.245, 16.855], [9.525, 0.611, 16.709], [1.742, 7.996, 12.124], [5.834, 5.321, 10.605], [9.38, 8.5, 18.731], [3.799, 2.151, 17.858], [2.416, 9.897, 16.804], [7.607, 6.516, 17.539], [8.202, 6.087, 19.81], [7.548, 2.263, 18.784], [6.98, 4.195, 15.714], [3.898, 3.283, 20.857], [2.484, 6.065, 18.605], [0.928, 2.044, 15.918], [6.631, 2.898, 15.769], [7.286, 6.295, 18.853], [5.603, 8.755, 18.768], [10.403, 1.095, 15.784]]}, "structure_after_r2SCAN": {"cell_angstrom": [10.5, 10.5, 30.0], "elements": "O O O O Si O O Si O Si O Si O O O O O Si Si O O Si Si Si O Si O O O Si O O O Si Si O O O Si O Si O O Si O Si O O Si O O O O O Si O O O O O O Si O Si Si O O O Si O O Si O O Hf O O O O O Hf O Hf Hf O O O Hf Hf O Hf Hf O O Hf Hf O O O O O O O O O Hf O O Hf Hf O O O O O O O Hf O O O Hf Hf Hf O Hf Hf O O O Hf O O O Hf O O O Hf O Hf O Hf O O B O Ca O O O Ca B Ca B O O O Ca Ca O O Ca O O O B B B O O", "tags": "111010101100111010101010011111110101000001110000000000011001110011110001112212122212112122222111111122121221212212112121112111222212211221112122111111111111111111111111111", "positions_angstrom": [[3.243, 5.514, 11.8], [7.979, 8.362, 9.909], [7.949, 4.113, 11.669], [5.884, 2.443, 5.751], [0.732, 1.644, 11.844], [0.564, 1.267, 5.666], [7.196, 1.645, 12.393], [8.22, 1.629, 8.551], [8.388, 5.89, 9.71], [4.328, 4.735, 10.767], [4.979, 0.571, 7.517], [3.121, 4.092, 7.934], [6.975, 9.508, 11.951], [0.46, 9.134, 10.052], [-0.026, 8.528, 16.714], [8.508, 2.124, 5.512], [9.506, 8.538, 12.126], [9.2, 8.319, 6.129], [1.59, 8.399, 9.196], [8.0, 7.351, 5.523], [5.667, 1.108, 9.952], [5.835, 0.018, 8.77], [7.99, 8.315, 11.533], [1.862, 1.843, 9.029], [3.276, 1.653, 5.883], [4.251, 8.121, 9.176], [8.407, 2.048, 10.071], [3.5, 4.776, 9.368], [4.073, 7.786, 17.159], [2.691, 6.953, 11.216], [1.899, 2.374, 12.607], [1.782, 6.898, 9.851], [7.012, 6.582, 7.8], [7.426, 5.493, 10.987], [3.934, 6.487, 6.421], [3.019, 9.166, 9.313], [9.583, 1.3, 7.748], [5.411, 6.386, 5.727], [4.66, 1.943, 6.701], [0.157, 7.94, 5.479], [6.974, 6.236, 6.198], [0.763, 0.022, 12.238], [3.191, 1.638, 9.929], [8.324, 2.52, 11.606], [1.915, 0.639, 7.937], [9.534, 1.0, 6.145], [1.792, 3.168, 8.066], [2.84, 7.321, 5.562], [8.152, 7.243, 8.76], [7.395, 0.229, 8.363], [2.162, 9.77, 5.676], [4.149, 7.168, 7.863], [7.429, 4.682, 5.88], [3.195, 5.057, 6.646], [1.643, 8.293, 6.059], [4.722, 0.723, 12.167], [4.169, 7.456, 10.66], [9.048, 9.944, 5.877], [7.467, 2.858, 7.793], [7.516, 6.809, 11.977], [4.582, 3.242, 11.371], [6.269, 0.32, 12.62], [4.41, 3.12, 7.79], [1.981, 0.748, 6.292], [4.468, 1.694, 10.878], [0.731, 1.784, 10.182], [5.591, 8.977, 9.053], [9.756, 2.23, 12.284], [7.337, 3.072, 6.185], [9.196, 7.953, 7.731], [1.437, 8.235, 7.656], [0.493, 9.041, 11.686], [-0.172, 0.886, 20.566], [6.982, 8.924, 20.938], [1.713, 0.785, 24.097], [-0.039, 7.184, 24.521], [6.958, 2.312, 16.557], [1.717, 10.032, 22.513], [6.116, 9.021, 16.619], [5.214, 10.039, 22.509], [8.712, 0.786, 24.095], [5.214, 7.512, 22.71], [8.619, 10.04, 20.366], [5.213, 0.789, 24.094], [6.937, 3.858, 20.816], [8.116, 10.447, 16.391], [5.213, 2.262, 22.704], [8.166, 8.444, 16.864], [6.964, 8.626, 22.993], [6.964, 4.743, 24.466], [5.213, 6.038, 24.098], [-0.035, 3.371, 22.995], [3.465, 4.743, 24.47], [0.034, 3.587, 20.88], [1.308, 5.144, 16.988], [-0.028, 2.348, 19.181], [8.998, 7.191, 15.502], [5.072, 3.786, 18.605], [9.977, 6.115, 17.831], [3.012, 4.536, 16.276], [-0.036, 4.741, 24.466], [8.714, 7.507, 22.7], [9.042, 1.151, 18.213], [6.967, 7.186, 24.52], [3.608, 0.8, 20.155], [6.964, 3.376, 22.992], [1.714, 7.504, 22.707], [0.842, 6.541, 15.597], [3.462, 8.624, 22.997], [8.84, 4.932, 20.424], [6.964, 9.994, 24.468], [-0.038, 9.991, 24.464], [6.933, 0.768, 20.041], [1.714, 2.254, 22.705], [1.454, 1.044, 18.61], [3.488, 8.846, 20.882], [3.461, 7.184, 24.525], [5.03, 4.69, 20.379], [8.715, 2.257, 22.706], [4.2, 0.47, 16.876], [1.461, 3.782, 18.708], [1.757, 4.944, 20.388], [3.463, 3.375, 22.995], [0.125, 7.622, 18.992], [3.44, 6.104, 20.61], [1.769, 10.37, 20.319], [1.713, 6.035, 24.098], [5.213, 4.79, 22.511], [3.463, 1.934, 24.521], [3.465, 9.993, 24.47], [5.277, 10.22, 20.453], [6.962, 1.936, 24.519], [8.711, 10.035, 22.51], [1.845, 8.896, 18.874], [3.522, 7.613, 19.266], [8.714, 4.784, 22.509], [-0.037, 1.933, 24.524], [0.045, 6.148, 20.449], [5.922, 0.598, 15.952], [-0.047, 8.845, 20.772], [8.713, 6.037, 24.092], [0.081, 3.566, 16.299], [-0.036, 8.621, 22.992], [1.716, 4.783, 22.514], [8.911, 3.745, 18.827], [5.062, 8.688, 17.43], [6.1, 10.427, 14.159], [3.075, 3.034, 14.31], [1.808, 1.909, 15.899], [5.184, 2.474, 15.092], [5.413, 6.417, 19.172], [8.562, 4.954, 16.48], [-0.168, 7.389, 15.896], [4.914, 5.555, 16.849], [9.059, 0.826, 16.886], [1.749, 7.986, 12.118], [5.84, 5.32, 10.61], [8.837, 8.779, 18.73], [3.315, 2.355, 18.038], [1.915, 10.2, 16.757], [7.094, 6.761, 17.545], [7.674, 6.397, 19.83], [7.021, 2.573, 18.809], [6.469, 4.476, 15.694], [3.381, 3.606, 20.86], [1.969, 6.36, 18.603], [0.52, 2.274, 16.053], [6.189, 3.163, 15.724], [6.763, 6.585, 18.863], [5.075, 9.071, 18.776], [10.075, 1.232, 16.062]]}, "run_times": ["melt and quench of 2 cells with the learned potential PET-MAD, 64 runs (171 atoms): 2,069 to 6,524 s each on 4 vCPUs (AMD EPYC, Intel Xeon).", "r²SCAN relaxation, 128 runs (171 atoms): 123 to 849 s each on 16 vCPUs (AMD EPYC, Intel Xeon).", "HSE06 single point, 4 runs (171 atoms): 473 to 707 s each on 16 vCPUs (AMD EPYC)."]}